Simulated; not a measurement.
{"formula": "AgInSe2", "space_group": "I-42d", "property": "relaxed structure and ground state", "method": {"name": "vdW-DF3-opt2", "program": "VASP 6.6.1", "in_general": "The crystal is relaxed with density functional theory in VASP, a plane-wave PAW code, using vdW-DF3-opt2, a nonlocal van der Waals functional, with spin. DFT starts from a learned potential's guess (PET-MAD or PET-OMat) where that lies near the starting structure, and from the starting structure too where the guess goes far. A few collinear magnetic orders are tried wherever a moment survives, and the relaxation keeps the starting symmetry unless such an order lowers it. All this is at 0 K, for perfectly ordered crystals, without zero-point energy, spin–orbit coupling or a Hubbard U. VASP gives the energies, forces and stresses, and our own optimiser moves the atoms and the cell, with the stress corrected for the finite cutoff."}, "structure": {"cell": {"a": 6.142, "c": 11.914}, "sites": [["Ag", "4a", 0, 0, 0], ["In", "4b", 0, 0, 0.5], ["Se", "8d", 0.2515, 0.25, 0.125]], "relaxed_in": "vdW-DF3-opt2", "starting_structure": "a measured one from the Crystallography Open Database", "before_relaxation": {"space_group": "I-42d", "cell": {"a": 6.104, "c": 11.712}, "sites": [["Ag", "4a", 0, 0, 0], ["In", "4b", 0, 0, 0.5], ["Se", "8d", 0.2585, 0.25, 0.125]]}}, "values": {"volume_Å3_per_atom": 28.09, "density_g_per_cm3": 5.63, "formation_energy_eV_per_atom": -0.355, "band_gap_eV": 0.0, "magnetic_order": "none"}, "measured": ["Measured at an unlisted temperature: a = 6.104 Å and c = 11.712 Å (Japanese Journal of Applied Physics 19, 85, 1980; COD 1509409). The relaxed volume is 3.0% larger. In the measured cell, the relaxed fractional coordinates put every atom within 0.05 Å of its measured place."], "notes_on_the_results": {"notes": ["Relaxed AgInSe₂: space group I-42d, 8 atoms in the primitive cell, 28.09 Å³ per atom, 5.63 g/cm³", "Neighbours: Ag has 4 Se at 2.64 Å [AgSe₄ tetrahedron]. In has 4 Se at 2.63 Å [InSe₄ tetrahedron]. Se has 2 In at 2.63 Å and 2 Ag at 2.64 Å.", "Formation energy: −0.355 eV per atom, from fcc Ag (space group Fm-3m), tetragonal In (space group I4/mmm) and trigonal Se (space group P3_121).", "Magnetism: no moments survive from a start with parallel spins.", "Band gap (vdW-DF3-opt2): none, or under 0.05 eV, as the valence and conduction bands touch or nearly do. They are at most 0.01 eV apart, and the search goes no further. The density of states at the Fermi level, averaged over about 0.1 eV, is under 0.02 per eV per atom."]}, "run_times": {"this_calculation": ["VASP, vdW-DF3-opt2 single point, 3 runs (8 atoms): from 80 s (3×3×3 k-mesh, spin-polarised, light settings) to 89 s (128 k-points) on 16 vCPUs (AMD EPYC), summing to 4.3 min.", "The learned potential PET-OMat, finite-difference Hessian to precondition DFT's relaxation (8 atoms): 9 s on 4 vCPUs (AMD EPYC).", "VASP, vdW-DF3-opt2 relaxation (8 atoms, 75 k-points, 3 steps): 2.6 min on 16 vCPUs (AMD EPYC).", "VASP, vdW-DF3-opt2 single point with band energies (8 atoms, 5×5×5 k-mesh, bands at 302 k-points): 7.7 min on 16 vCPUs (AMD EPYC).", "Together these used 3.9 vCPU-hours."]}}